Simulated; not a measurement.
{"formula": "Pt6AlSn", "space_group": "P4/mmm", "property": "relaxed structure and formation energy", "method": {"name": "r²SCAN", "program": "our DFT code", "known_error": "On alloys and other crystals with few anions or none in our tests, it missed measured formation enthalpies by 0.05 eV per atom and volumes by 1.5% on average. Its competing phases and elements may have used one too. Put on one zero, their energies agreed within 0.13 meV per atom in nine of ten, but about one magnetic run in fifty ended in another state."}, "notes": ["A learned potential took the relaxation's first steps, and DFT finished it. No distortion of lower symmetry was looked for, except any that an order of spins or orbitals brings, so the crystal may be unstable against one.", "The values with spin–orbit coupling rest on a further run, with no atom moved. All the others leave it out. In our tests on six compounds, our DFT code and VASP differed by 0.01 eV per atom on average in the coupling's effect on the formation energy.", "The hull is built from a list of measured and predicted phases of these elements, in the same method. Most of those were relaxed by a learned potential and then loosely by DFT, which in a few left the potential's cell as it was.", "In our tests the cohesive energies of 22 transition metals missed by 0.4 eV per atom on average, and a compound carries its elements' errors in proportion.", "The states at the Fermi level are averaged over about 0.1 eV.", "A label such as Pt1 counts that element's sites, in the structure's order.", "The formation energy is relative to fcc Pt, fcc Al and grey Sn.", "Our list of phases has no other structure of this formula, so none was compared.", "r²SCAN puts grey tin, the reference for Sn, about 0.1 eV per atom too far below white tin, the metal (against the real difference in Mehl et al., arXiv:2010.07168). So a metal's formation energy can be about 0.1 eV too high for each Sn atom, as our fit to measured intermetallics also finds, with a wide scatter. That changes its energy above the hull only where elemental Sn is a competing phase."], "values": {"formation_energy_eV_per_atom": -0.564, "energy_above_hull_meV_per_atom": 1, "cohesive_energy_eV_per_atom": 5.68, "band_gap_eV": 0.0, "states_at_fermi_level_per_eV_per_atom": 0.48, "unenhanced_sommerfeld_coefficient_mJ_per_K2_per_mol_of_atoms": 1.14, "density_g_per_cm3": 17.61, "volume_Å3_per_atom": 15.51, "magnetic_order": "none", "formation_energy_with_spin_orbit_eV_per_atom": -0.532, "band_gap_with_spin_orbit_eV": 0.0, "states_at_fermi_level_with_spin_orbit_per_eV_per_atom": 0.42, "dimensions_of_bonding": 3, "is_polar": false, "nearest_neighbours_Å": {"Pt–Al": 2.74, "Pt–Pt": 2.74, "Pt–Sn": 2.8}, "neighbours": {"Pt1": "8 Pt at 2.74 Å and 4 Al at 2.80 Å [cuboctahedron]", "Pt2": "4 Sn at 2.80 Å and 8 Pt at 2.87 Å [cuboctahedron]", "Pt3": "8 Pt (2 at 2.74, 4 at 2.80 and 2 at 2.87 Å), 2 Al at 2.74 Å and 2 Sn at 2.87 Å [cuboctahedron]", "Al": "12 Pt (8 at 2.74 and 4 at 2.80 Å) [cuboctahedron]", "Sn": "12 Pt (4 at 2.80 and 8 at 2.87 Å) [cuboctahedron]"}, "shortest_distances_of_other_pairs_Å": {"Al–Al": 3.96, "Sn–Sn": 3.96, "Al–Sn": 3.97}, "lowest_mixture_of_other_formulas": [{"formula": "Pt9AlSn2", "space_group": "P4/mmm", "share_of_atoms": 0.75, "formation_energy_eV_per_atom": -0.508, "structure_is_from": "Alexandria"}, {"formula": "Pt3Al", "space_group": "P4/mbm", "share_of_atoms": 0.25, "formation_energy_eV_per_atom": -0.736, "structure_is_from": "the Materials Project"}], "energy_above_that_mixture_meV_per_atom": 1}, "structure": {"cell": {"a": 3.955, "c": 7.932}, "sites": [["Pt", "1a", 0, 0, 0], ["Pt", "1b", 0, 0, 0.5], ["Pt", "4i", 0, 0.5, 0.2383], ["Al", "1c", 0.5, 0.5, 0], ["Sn", "1d", 0.5, 0.5, 0.5]], "relaxed_in": "r²SCAN", "before_relaxation": {"source": "a calculated one from the Alexandria database", "space_group": "P4/mmm", "cell": {"a": 3.987, "c": 7.996}, "sites": [["Pt", "1a", 0, 0, 0], ["Pt", "1b", 0, 0, 0.5], ["Pt", "4i", 0, 0.5, 0.2376], ["Al", "1c", 0.5, 0.5, 0], ["Sn", "1d", 0.5, 0.5, 0.5]]}}, "notes_on_the_results": {"notes": ["The relaxed crystal is itself among the listed phases, one from Alexandria.", "No lower state came from starting with parallel spins."]}, "run_times": {"relaxation_and_ground_state": ["The learned potential PET-MAD, first guess at the structure, which DFT may not use (8 atoms): 11 s on 4 vCPUs (Intel Xeon).", "Our DFT code, r²SCAN single point, 5 runs (8 atoms): from 6 s (294 k-points, light settings) to 18 s (294 k-points, spin-polarised, light settings) on 4 vCPUs (Intel Xeon), summing to 54 s.", "Our DFT code, r²SCAN relaxation (8 atoms, 294 k-points, 5 steps): 8 s on 4 vCPUs (AMD EPYC 9R45).", "Our DFT code, r²SCAN single point with band energies (8 atoms, 384 k-points, bands at 178 k-points): 19 s on 4 vCPUs (Intel Xeon 6975P-C).", "Our DFT code, r²SCAN single point with density of states (8 atoms, 144 k-points, 1,152-point k-mesh for the density of states): 8 s on 4 vCPUs (Intel Xeon 6975P-C).", "Our DFT code, r²SCAN+SOC single point with density of states (8 atoms, 144 k-points, 1,152-point k-mesh for the density of states): 55 s on 4 vCPUs (Intel Xeon Platinum 8488C).", "Together these used 10 vCPU-minutes."]}}